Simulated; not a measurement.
{"series": "Ions by the loss of X from SiEt2X, in the gas", "what_changes": "the ligand X", "about": "These values are gathered from the members' own records, and the series may have further members that aren't given here. A pair of members is compared in the methods that have both. The methods disagree on it if two put it in opposite orders, each by more than any stated margin, and it's otherwise too close to tell if one is within that margin. Signs are counted likewise. A percentage is null where the mean size is within the margin. Agreement between methods doesn't show that they're right.", "quantities": [{"quantity": "the threshold at 0 K of dissociative attachment, with the electron on what is lost, in eV", "methods_and_checks": ["A threshold is the least energy that an electron has to bring for the parts at rest, with no barrier or resonance calculated, and a negative one means that the step gives out energy. Single points in PySCF, in a triple-zeta basis with diffuse functions (quadruple zeta for CCSD(T)), on ωB97X-D3(BJ) structures, with a shared spin–orbit shift and, unless the value is vertical, zero-point energy. A member may never have been made. Each ion has the lowest form that any start reached. Other isomers weren't searched for, and may lie lower. Thresholds of attachment aren't checked against measurements."], "members": [{"member": "e⁻ + SiHEt2 → SiEt2 + H⁻ (X = H)", "ωB97M-V": 1.91, "PBE0-D3(BJ)": 2.29, "r²SCAN-D4": 2.35, "B2GP-PLYP-D3(BJ)": 2.29, "CCSD(T)": 2.06}, {"member": "e⁻ + SiEt3 → SiEt2 + C2H5⁻ (X = Et)", "ωB97M-V": 2.64, "PBE0-D3(BJ)": 3.01, "r²SCAN-D4": 3.02, "B2GP-PLYP-D3(BJ)": 2.86, "CCSD(T)": 2.72}, {"member": "e⁻ + SiEt2Cl → SiEt2 + Cl⁻ (X = Cl)", "ωB97M-V": 0.13, "PBE0-D3(BJ)": 0.47, "r²SCAN-D4": 0.55, "B2GP-PLYP-D3(BJ)": 0.33, "CCSD(T)": 0.22}], "agreement": {"margin": 0.05, "all methods": {"on_each_member's_sign": {"agree": 3, "disagree": 0}, "on_each_pair's_order": {"agree": 3, "disagree": 0}}, "PBE0-D3(BJ) against ωB97M-V": {"on_each_member's_sign": {"agree": 3, "disagree": 0}, "on_each_pair's_order": {"agree": 3, "disagree": 0}, "mean_difference": 0.363, "mean_absolute_difference_as_percent_of_the_mean_size": 23.3, "mean_absolute_difference_in_changes_between_members_as_percent_of_their_mean_size": 1.6}, "r²SCAN-D4 against ωB97M-V": {"on_each_member's_sign": {"agree": 3, "disagree": 0}, "on_each_pair's_order": {"agree": 3, "disagree": 0}, "mean_difference": 0.413, "mean_absolute_difference_as_percent_of_the_mean_size": 26.5, "mean_absolute_difference_in_changes_between_members_as_percent_of_their_mean_size": 2.4}, "B2GP-PLYP-D3(BJ) against ωB97M-V": {"on_each_member's_sign": {"agree": 3, "disagree": 0}, "on_each_pair's_order": {"agree": 3, "disagree": 0}, "mean_difference": 0.267, "mean_absolute_difference_as_percent_of_the_mean_size": 17.1, "mean_absolute_difference_in_changes_between_members_as_percent_of_their_mean_size": 7.2}, "CCSD(T) against ωB97M-V": {"on_each_member's_sign": {"agree": 3, "disagree": 0}, "on_each_pair's_order": {"agree": 3, "disagree": 0}, "mean_difference": 0.107, "mean_absolute_difference_as_percent_of_the_mean_size": 6.8, "mean_absolute_difference_in_changes_between_members_as_percent_of_their_mean_size": 2.8}}}, {"quantity": "the threshold at 0 K of dissociative ionisation, in eV", "methods_and_checks": ["A threshold is the least energy that an electron has to bring for the parts at rest, with no barrier or resonance calculated, and a negative one means that the step gives out energy. Single points in PySCF, in a triple-zeta basis with diffuse functions (quadruple zeta for CCSD(T)), on ωB97X-D3(BJ) structures, with a shared spin–orbit shift and, unless the value is vertical, zero-point energy. A member may never have been made. Each ion has the lowest form that any start reached. Other isomers weren't searched for, and may lie lower. The check that follows covers only the members that are marked as within it. On 16 measured thresholds of dissociative ionisation (of halomethanes, three hydrides and three carbonyls), ωB97M-V is off by a mean of 0.25 eV (2.1%), which passes the limit of 3% that was set beforehand, as do its trends."], "members": [{"member": "e⁻ + SiHEt2 → SiEt2⁺ + H + 2 e⁻ (X = H)", "ωB97M-V": 10.21, "PBE0-D3(BJ)": 10.18, "r²SCAN-D4": 10.25, "B2GP-PLYP-D3(BJ)": 10.26, "CCSD(T)": 10.42}, {"member": "e⁻ + SiEt3 → SiEt2⁺ + C2H5 + 2 e⁻ (X = Et)", "ωB97M-V": 9.93, "PBE0-D3(BJ)": 9.92, "r²SCAN-D4": 9.8, "B2GP-PLYP-D3(BJ)": 9.98, "CCSD(T)": 10.14}, {"member": "e⁻ + SiEt2Cl → SiEt2⁺ + Cl + 2 e⁻ (X = Cl)", "ωB97M-V": 11.26, "PBE0-D3(BJ)": 11.29, "r²SCAN-D4": 11.35, "B2GP-PLYP-D3(BJ)": 11.3, "CCSD(T)": 11.38}], "agreement": {"margin": 0.05, "all methods": {"on_each_member's_sign": {"agree": 3, "disagree": 0}, "on_each_pair's_order": {"agree": 3, "disagree": 0}}, "PBE0-D3(BJ) against ωB97M-V": {"on_each_member's_sign": {"agree": 3, "disagree": 0}, "on_each_pair's_order": {"agree": 3, "disagree": 0}, "mean_difference": -0.00333, "mean_absolute_difference_as_percent_of_the_mean_size": 0.2, "mean_absolute_difference_in_changes_between_members_as_percent_of_their_mean_size": 4.5}, "r²SCAN-D4 against ωB97M-V": {"on_each_member's_sign": {"agree": 3, "disagree": 0}, "on_each_pair's_order": {"agree": 3, "disagree": 0}, "mean_difference": 0.0, "mean_absolute_difference_as_percent_of_the_mean_size": 0.8, "mean_absolute_difference_in_changes_between_members_as_percent_of_their_mean_size": 16.5}, "B2GP-PLYP-D3(BJ) against ωB97M-V": {"on_each_member's_sign": {"agree": 3, "disagree": 0}, "on_each_pair's_order": {"agree": 3, "disagree": 0}, "mean_difference": 0.0467, "mean_absolute_difference_as_percent_of_the_mean_size": 0.4, "mean_absolute_difference_in_changes_between_members_as_percent_of_their_mean_size": 0.8}, "CCSD(T) against ωB97M-V": {"on_each_member's_sign": {"agree": 3, "disagree": 0}, "on_each_pair's_order": {"agree": 3, "disagree": 0}, "mean_difference": 0.18, "mean_absolute_difference_as_percent_of_the_mean_size": 1.7, "mean_absolute_difference_in_changes_between_members_as_percent_of_their_mean_size": 6.8}}}, {"quantity": "the threshold at 0 K of dissociative attachment, with the electron on what remains, in eV", "methods_and_checks": ["A threshold is the least energy that an electron has to bring for the parts at rest, with no barrier or resonance calculated, and a negative one means that the step gives out energy. Single points in PySCF, in a triple-zeta basis with diffuse functions (quadruple zeta for CCSD(T)), on ωB97X-D3(BJ) structures, with a shared spin–orbit shift and, unless the value is vertical, zero-point energy. A member may never have been made. Each ion has the lowest form that any start reached. Other isomers weren't searched for, and may lie lower. Thresholds of attachment aren't checked against measurements."], "members": [{"member": "e⁻ + SiHEt2 → SiEt2⁻ + H (X = H)", "ωB97M-V": 2.24, "PBE0-D3(BJ)": 2.23, "r²SCAN-D4": 2.26, "B2GP-PLYP-D3(BJ)": 2.29, "CCSD(T)": 2.22}, {"member": "e⁻ + SiEt3 → SiEt2⁻ + C2H5 (X = Et)", "ωB97M-V": 1.96, "PBE0-D3(BJ)": 1.97, "r²SCAN-D4": 1.81, "B2GP-PLYP-D3(BJ)": 2.01, "CCSD(T)": 1.94}, {"member": "e⁻ + SiEt2Cl → SiEt2⁻ + Cl (X = Cl)", "ωB97M-V": 3.29, "PBE0-D3(BJ)": 3.34, "r²SCAN-D4": 3.35, "B2GP-PLYP-D3(BJ)": 3.32, "CCSD(T)": 3.19}], "agreement": {"margin": 0.05, "all methods": {"on_each_member's_sign": {"agree": 3, "disagree": 0}, "on_each_pair's_order": {"agree": 3, "disagree": 0}}, "PBE0-D3(BJ) against ωB97M-V": {"on_each_member's_sign": {"agree": 3, "disagree": 0}, "on_each_pair's_order": {"agree": 3, "disagree": 0}, "mean_difference": 0.0167, "mean_absolute_difference_as_percent_of_the_mean_size": 0.9, "mean_absolute_difference_in_changes_between_members_as_percent_of_their_mean_size": 4.5}, "r²SCAN-D4 against ωB97M-V": {"on_each_member's_sign": {"agree": 3, "disagree": 0}, "on_each_pair's_order": {"agree": 3, "disagree": 0}, "mean_difference": -0.0233, "mean_absolute_difference_as_percent_of_the_mean_size": 3.1, "mean_absolute_difference_in_changes_between_members_as_percent_of_their_mean_size": 15.8}, "B2GP-PLYP-D3(BJ) against ωB97M-V": {"on_each_member's_sign": {"agree": 3, "disagree": 0}, "on_each_pair's_order": {"agree": 3, "disagree": 0}, "mean_difference": 0.0433, "mean_absolute_difference_as_percent_of_the_mean_size": 1.7, "mean_absolute_difference_in_changes_between_members_as_percent_of_their_mean_size": 1.5}, "CCSD(T) against ωB97M-V": {"on_each_member's_sign": {"agree": 3, "disagree": 0}, "on_each_pair's_order": {"agree": 3, "disagree": 0}, "mean_difference": -0.0467, "mean_absolute_difference_as_percent_of_the_mean_size": 1.9, "mean_absolute_difference_in_changes_between_members_as_percent_of_their_mean_size": 6.0}}}]}